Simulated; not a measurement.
{"title": "H• breaking the Ge–Ge dimer bond of (*Ge)₂(*GeF)GeF, on Ge(100)-(2×1), with one F on each dimer atom", "sort": "a radical's attack on a dimer bond", "process": "chemical etching, by neutral molecules or atoms in a vacuum, with no ions, light or solvent", "equation": "(*Ge)₂(*GeF)GeF + H(g) → (*Ge)₂GeHF + *GeF•", "notation": "A star marks an atom that is bound to the rest of the solid, a dot a dangling bond, and (g) one molecule or atom in the gas.", "surface": "Ge(100)-(2×1), with one F on each dimer atom. It was made from the H-ended face, with F in place of each H.", "molecules": ["H, hydrogen atom"], "series": [{"series": "A radical breaks one of a surface atom's bonds (the surface: Ge(100)-(2×1), with one F on each dimer atom; the site: 1; the bond: to *GeF (a dimer bond); the atom's end groups: F; the atom's bonds to the solid: 3; the atom that the radical attacks: the reacting one)", "what_changes": "the etchant", "here": "H"}, {"series": "A radical breaks one of a surface atom's bonds (the etchant: H; the surface: Ge(100)-(2×1), with one F on each dimer atom; the site: 1; the atom's end groups: F; the atom's bonds to the solid: 3; the atom that the radical attacks: the reacting one; the kind of bond: one to the solid)", "what_changes": "the bond", "here": "to *GeF (a dimer bond)"}, {"series": "A radical breaks one of a surface atom's bonds (the etchant: H; the atom's end groups: F; the atom's bonds to the solid: 3; the atom that the radical attacks: the reacting one; the kind of bond: one to the solid)", "what_changes": "the surface and its site, and where an atom has unlike bonds the one that breaks", "here": "Ge(100)-(2×1), with one F on each dimer atom; site 1; (*Ge)₂(*GeF)GeF; bond to *GeF (a dimer bond)"}, {"series": "A radical breaks one of a surface atom's bonds (the etchant: H; the surface: Ge(100)-(2×1), with one F on each dimer atom; the site: 1; the atom's end groups at first: F; the atom that the radical attacks: the reacting one; the kind of bond: one to the solid; the earlier steps' gas: F₂)", "what_changes": "the number of earlier steps on that atom, and where an atom has unlike bonds the one that breaks", "here": "0, (*Ge)₂(*GeF)GeF, bond to *GeF (a dimer bond)"}, {"series": "A radical breaks one of a surface atom's bonds (the etchant: H; the surface: Ge(100)-(2×1), with one X on each dimer atom; the site: 1; the bond: to *GeX (a dimer bond); the atom's end groups: X; the atom's bonds to the solid: 3; the atom that the radical attacks: the reacting one)", "what_changes": "the halogen X", "here": "F"}], "method": {"slab": "The slab was cut from the bulk crystal, with 7 atomic layers and an H-capped back. The lowest 2 layers and their H are held. For this record DFT relaxed all but the 32 held atoms of the slab's 80 (Ge₅₆H₁₆F₈), in a periodic cell of 11.31 by 11.31 Å at 90° (1.28 nm²) that is 25 Å high. The cell's sides and the held atoms' places were set beforehand, with our DFT code, another plane-wave PAW code.", "dft": "Plane-wave PAW DFT in VASP 6.6.1, with a cutoff of 500 eV, a 2×2 mesh of k-points shifted from Γ by 0.5 and 0.5 of a step, Gaussian smearing of 0.01 eV and a dipole correction. Each gas is one molecule in a box, at the same cutoff. The PAW datasets are VASP's F_GW_new, Ge_GW, Ge_d and H_GW, whose projectors are applied in real space on slabs. Of an element's two, the one with the d shell as valence is for its atoms in the bonds that the search named, those that leave, those bound to N, O or F before the step, and a gas's. Structures were converged on r²SCAN+rVV10's own forces, to 0.045 eV/Å unless a doubt says otherwise, by our optimiser, in which a learned potential only chooses the next point. Each energy is then a single point from a fresh start, with its total moment held at a whole number. Where a closed shell on a slab had orbitals that polarise easily, or a narrow gap, a start with opposed moments was tried too, and a triplet if that won, if the gap was narrow or, in r²SCAN+rVV10, if one atom had filled and empty levels close together. A molecule with a small gap was tried at other total moments. Other methods began from r²SCAN+rVV10's moments, and on a slab kept an open shell's total. The lowest state is given, and that search can miss a lower one. The values in HSE06-D3(BJ), rev-vdW-DF2 and RPBE are such single points on r²SCAN+rVV10's structures, and not those methods' own minima or saddles. RPBE has no dispersion term, so can put a state that dispersion binds, as it does a large adsorbed molecule, far too high. Short launches in RPBE start each run, seed its spins, and print the charges of r²SCAN+rVV10's orbitals, which they then hold still. Their energies and forces, of which VASP can warn, aren't used. HSE06's exact exchange is on VASP's coarser grid (PRECFOCK = Fast), which by an estimate puts about 1% of such cases off by 0.02 to 0.05 eV, or over 10% of a small value.", "search": "Paths were searched with the potential PET-MAD (PET-MAD-S 1.6, learned from r²SCAN without spin), with D3(BJ) added. From 1 choice of reacting atoms it relaxed 80 poses with the bonds half made, tried to climb from 2 of them to saddles, and drove the bonds from 10 other starts, and found 6 paths, repeats included. The lowest paths, if any, were then tried in DFT. A lower path, or another reaction altogether, may exist. Any barrier between the gas and the path's start wasn't searched for in DFT. Beside those counts, a second search from 23 new starts, with another learned potential, offered DFT no further path. Paths that begin after some other reaction were refused. The lowest product was also sought by a second search, from new starts. Products with no other broken bond were also sought from every side of the bond. The searches for paths gave DFT none of this step. In a further try DFT led the etchant to the bond along 5 open lines, which PET-MAD had helped to choose. On a line, one of the etchant's atoms was held near points 0.2 Å apart while the rest relaxed roughly, and was then let go. Saddles were sought freely from the humps of any line that ended as asked. Of 5 starts, 4 gave the step's new bonds with no other change, and 1 took the etchant to another atom or bond. The path that is given came from that try.", "clusters": "A value “on a cluster” is the slab's in HSE06-D3(BJ), plus the named method's less HSE06-D3(BJ)'s on H13F2Ge9, which is cut from each structure around the reacting atoms, with H on its 12 cut bonds. A gas is its own cluster. Those runs are PySCF's, all-electron and scalar-relativistic (X2C), with density fitting and no counterpoise correction. The functionals are in x2c-TZVPPall with added diffuse functions, and the VV10 and rVV10 terms are evaluated on densities that were converged without them. Whatever the cluster leaves out, such as most of a molecule's binding by dispersion, stays the hybrid's. As a test of the cut, the change from r²SCAN+rVV10 to HSE06-D3(BJ) in the reaction energy differs by 0.05 eV between cluster and slab, or 3% of that value. In six steps of deposition, ωB97M-V's values on a cluster lay a mean 0.07 eV (6%) from its values on the whole slab in our DFT code, mostly binding more, and 0.19 eV (25%) for one adsorption.", "zero_point_terms": "They are harmonic, from the vibrations of 9 atoms at and around the reacting bonds, with all the others held. DFT's are from central differences of 0.03 Å, which soften the turning of an X–H, so that a free H₂'s or HF's reads up to about 200i cm⁻¹. "}, "known_errors": ["For five abstractions of H from silanes and germane by H or Br atoms in the gas, whose measured activation energies are 0.03 to 0.22 eV, r²SCAN+rVV10 and HSE06-D3(BJ) gave no barrier, and CCSD(T) on r²SCAN+rVV10's paths was 67% too low, so all missed our mark. The highest step of one atom's removal didn't predict the measured activation energies of eight whole etches of Si and SiO₂, and missed our mark. Three of those, all by halogens or their atoms, had a stage for which no path to a stable product was found, and the other five were off by 0.8 eV on average (about 80%). These checks, and any counts of repeated searches, are from calculations in our DFT code, another code. The quickest 26 of 28 steps that were searched afresh in both codes had the same sort of outcome, though in one a search found only a part of the path. Their r²SCAN+rVV10 barriers and other energies differed by a mean 0.018 eV (under 2%), and by at most 0.05 eV but for two reaction energies (0.13 and 0.28 eV), whose searches probably found different products. The other 2 weren't compared.", "In a random 44 steps with a whole barrier, a harder search from another seed moved that by a mean 0.04 eV (3%), and lowered no highest saddle by over 0.05 eV, but in two it found only a barrier 0.3 or 0.5 eV (5 or 48%) higher. Of eight with a partial or stray path, it lowered one by 1.05 eV (75% of those barriers' mean). Of 11 with no barrier, it gave a saddle in one. ", "Energies are electronic ones, extrapolated to no smearing, with no zero-point, thermal or entropy terms and no spin–orbit coupling. They hold for this slab and coverage, and the slab's size wasn't varied for this case."], "doubts": ["Semilocal DFT spreads an unpaired electron too widely, which usually lowers a radical's barriers, and can remove them."], "reacting_bonds": {"mechanism_searched": "The radical binds to the reacting Ge atom, and the bond parts. An attack on the bond's other atom is another step.", "site_and_mechanism": "directly", "bonds_to_form": ["Ge49–H81"], "bonds_to_break": ["Ge49–Ge52"]}, "outcome": "No barrier was found along this path. DFT followed it to the reacted state. It starts 0.07 eV below the reactants apart, with the gas's nearest atom 2.8 Å from one of the surface's. The etchant was led in along one line, and was let go 2.0 Å from the atom at which it was aimed. From any point to a later one the energy rose by no more than 0.01 eV. A free etchant may well be drawn to another atom first.", "values": [{"quantity": "barrier from the path's start to its end", "definition": "No saddle was found, in r²SCAN+rVV10. The other methods didn't test that.", "eV": {"r²SCAN+rVV10": 0.0}}, {"quantity": "reaction energy", "definition": "The energy of the path's end less that of the reactants apart. It's negative where the step releases energy. The product is the minimum in which this path ends, and may not be the lowest.", "eV": {"r²SCAN+rVV10": -1.97, "HSE06-D3(BJ)": -1.81, "rev-vdW-DF2": -2.05, "RPBE": -1.57, "ωB97M-V on a cluster": -2.0}, "agreement": "The slab's 3 methods with dispersion agree on the sign, and span 0.24 eV, or 12% of r²SCAN+rVV10's value. RPBE, without dispersion, has the same sign as r²SCAN+rVV10.", "zero_point_term_to_add_eV": {"r²SCAN+rVV10": 0.19}}], "notes": ["A separate search over sites and conformers found no product of this equation alone that lies more than 0.05 eV below this path's."], "states": {"about": "All of these are r²SCAN+rVV10's, unless a key names another method. An atom's number is its place in the cell, and a bonded neighbour is any atom within about 1.3 times the sum of the covalent radii, which at a saddle can be a mere contact. Energies count from the surface before the step, with any arriving gas far away. Stiff vibrations are the harmonic ones above 1300 cm⁻¹, of the atoms around the reacting bonds alone. An atom's moment is that within its Voronoi cell. A slab's gap and edges are those of the whole thin slab at its k-points, surface states and underside included, so they aren't the material's own. Those points omit Γ, so they can overstate even the slab's gap, and serve only to compare states. The dipole is the whole cell's, and is positive where its positive end is on top. Bader's charges are left out where their basins were doubtful, and on a slab with covalent bonds between like atoms, where their signs can mislead. Hirshfeld's are on another scale, and are usually several times smaller. ", "in_order": [{"state": "the surface before the step", "is": "a minimum", "lengths_Å": {"Ge49–Ge52": 2.52}, "bonded_neighbours_Å": {"Ge49": "F73 1.74, Ge42 2.44, Ge41 2.44, Ge52 2.52", "Ge52": "F76 1.74, Ge45 2.44, Ge44 2.44, Ge49 2.52"}, "hirshfeld_charges_e": {"Ge49": 0.21, "Ge52": 0.21}, "gap_eV": {"r²SCAN+rVV10": 1.35, "HSE06-D3(BJ)": 1.74}, "band_edges_from_the_vacuum_eV": {"r²SCAN+rVV10": {"highest_filled": -7.3, "lowest_empty": -5.94}, "HSE06-D3(BJ)": {"highest_filled": -7.59, "lowest_empty": -5.85}}, "dipole_e_Å": -1.77}, {"state": "the arriving gas", "is": "an atom of H", "bonded_neighbours_Å": {"H81": "none"}, "hirshfeld_charges_e": {"H81": 0.0}, "moments_muB": {"molecule": 1.0, "H81": 1.0}}, {"state": "the path's start", "is": "no minimum, but the outer end of the line along which the etchant was led", "energy_eV": -0.07, "lengths_Å": {"Ge49–H81": 4.04, "Ge49–Ge52": 2.52}}, {"state": "the path's end", "is": "a minimum", "energy_eV": -1.97, "lengths_Å": {"Ge49–H81": 1.53, "Ge49–Ge52": 4.2}, "stiff_vibrations_per_cm": [2109], "bonded_neighbours_Å": {"Ge49": "H81 1.53, F73 1.78, Ge42 2.43, Ge41 2.43", "Ge52": "F76 1.81, Ge45 2.48, Ge44 2.48", "H81": "Ge49 1.53"}, "hirshfeld_charges_e": {"Ge49": 0.27, "Ge52": 0.28, "H81": -0.02}, "moments_muB": {"cell": 1.0, "Ge52": 0.49}, "gap_eV": {"r²SCAN+rVV10": 0.73, "HSE06-D3(BJ)": 1.09}, "dipole_e_Å": -1.4}]}, "structures": {"about": "Positions in Å of the reacting groups and the atoms that hold them, with the vacuum along +z. The minima and saddles are r²SCAN+rVV10's. The slab is periodic in its plane, so two bonded atoms may be printed a cell apart.", "the path's start": "Ge41 4.30 4.19 14.02; Ge42 7.13 7.04 14.04; Ge44 7.02 1.46 14.03; Ge45 9.85 4.30 14.02; Ge49 6.19 5.14 15.24; Ge52 7.97 3.35 15.25; F73 5.75 5.50 16.89; F76 8.39 2.93 16.88; H81 5.30 8.13 17.82", "the path's end": "Ge41 4.26 4.21 14.00; Ge42 7.10 7.05 14.00; Ge44 7.04 1.46 14.04; Ge45 9.85 4.27 14.04; Ge49 5.67 5.65 15.37; Ge52 8.64 2.67 15.51; F73 6.82 4.50 16.11; F76 9.92 1.40 15.44; H81 4.98 6.34 16.55"}, "run_times": ["search for the step's paths with the learned potential PET-MAD and D3(BJ), 2 runs (81 atoms): 182 to 1,120 s each on 16 vCPUs (AMD EPYC).", "starts for a second search with the learned potential PET-MAD and D3(BJ), 2 runs (81 atoms): 120 to 207 s each on 8 vCPUs (AMD EPYC, Intel Xeon).", "searches for saddles and their ends with a learned potential, and not DFT, 2 runs (81 atoms): 61 to 86 s each on one shared H100.", "search for the lowest product with the learned potential PET-MAD and D3(BJ), 2 runs (81 atoms): 128 to 179 s each on 16 vCPUs (AMD EPYC, Intel Xeon).", "search for open lines to the bond with the learned potential PET-MAD and D3(BJ) (81 atoms): 265 s on 16 vCPUs (AMD EPYC).", "first guesses at the step's saddles with the learned potential PET-MAD and D3(BJ) (81 atoms): 196 s on 16 vCPUs (AMD EPYC).", "relaxations with a learned potential, and not DFT (81 atoms): 7 s on one shared H100.", "checks of the proposed structures with the learned potential PET-MAD and D3(BJ) (81 atoms): 14 s on 8 vCPUs (AMD EPYC).", "search for an intact product with the learned potential PET-MAD and D3(BJ) (81 atoms): 197 s on 16 vCPUs (Intel Xeon).", "single points of a molecule or a capped cluster in HSE06-D3(BJ), ωB97M-V, r²SCAN+rVV10, in a triple-zeta basis, in PySCF, 2 runs (23 to 24 atoms): 264 to 880 s each on 32 vCPUs (AMD EPYC, Intel Xeon).", "single points of a molecule or a capped cluster in HSE06-D3(BJ), ωB97M-V, r²SCAN+rVV10, in a triple-zeta basis, in PySCF (1 atoms): 7 s on 8 vCPUs (Intel Xeon)."]}